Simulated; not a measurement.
{"formula": "SrMg2In", "space_group": "P4/nmm", "property": "relaxed structure and formation energy", "method": {"name": "r²SCAN", "program": "dft", "known_error": "On alloys and other crystals with few anions or none in our tests, it missed measured formation enthalpies by 0.05 eV per atom and volumes by 1.5% on average. Its competing phases and elements may have used any of our builds. Put on one zero, their energies agreed within 0.13 meV per atom in nine of ten, but about one magnetic run in fifty ended in another state."}, "notes": ["A learned potential took the relaxation's first steps, and DFT finished it. No distortion of lower symmetry was looked for, except any that an order of spins or orbitals brings, so the crystal may be unstable against one.", "The hull is built from a list of measured and predicted phases of these elements, in the same method. Most of those were relaxed by a learned potential and then loosely by DFT, which in a few left the potential's cell as it was.", "The states at the Fermi level are averaged over about 0.1 eV.", "A label such as Mg1 counts that element's sites, in the structure's order.", "The formation energy is relative to fcc Sr (ferromagnetic in r²SCAN, unlike the real metal; the moments lower that metal by about 8 meV per Sr atom), hcp Mg and tetragonal In.", "Our list of phases has no other structure of this formula, so none was compared."], "structure": {"origin_choice": 2, "cell": {"a": 4.571, "c": 11.497}, "sites": [["Sr", "2c", 0.25, 0.25, 0.2595], ["Mg", "2a", 0.75, 0.25, 0], ["Mg", "2c", 0.25, 0.25, 0.5683], ["In", "2c", 0.25, 0.25, 0.8351]], "relaxed_in": "r²SCAN", "before_relaxation": {"source": "a calculated one from the Alexandria database", "space_group": "P4/nmm", "origin_choice": 2, "cell": {"a": 4.549, "c": 11.66}, "sites": [["Sr", "2c", 0.25, 0.25, 0.2637], ["Mg", "2a", 0.75, 0.25, 0], ["Mg", "2c", 0.25, 0.25, 0.5644], ["In", "2c", 0.25, 0.25, 0.8325]]}}, "values": {"formation_energy_eV_per_atom": -0.242, "energy_above_hull_meV_per_atom": 79, "cohesive_energy_eV_per_atom": 2.15, "band_gap_eV": 0.0, "states_at_fermi_level_per_eV_per_atom": 0.48, "unenhanced_sommerfeld_coefficient_mJ_per_K2_per_mol_of_atoms": 1.13, "density_g_per_cm3": 3.47, "volume_Å3_per_atom": 30.03, "magnetic_order": "none", "dimensions_of_bonding": 3, "is_polar": false, "nearest_neighbours_Å": {"Mg–In": 2.97, "Sr–In": 3.41}, "neighbours": {"Sr": "4 In at 3.41 Å and 9 Mg (1 at 3.55, 4 at 3.76 and 4 at 3.79 Å)", "Mg1": "4 In at 2.97 Å, 4 Mg at 3.23 Å and 4 Sr at 3.76 Å [cuboctahedron]", "Mg2": "1 In at 3.07 Å, 5 Sr (1 at 3.55 and 4 at 3.79 Å) and 4 Mg at 3.59 Å", "In": "5 Mg (4 at 2.97 and 1 at 3.07 Å) and 4 Sr at 3.41 Å"}, "lowest_mixture_of_other_formulas": [{"formula": "SrMgIn", "space_group": "P4/nmm", "share_of_atoms": 0.75, "formation_energy_eV_per_atom": -0.428, "structure_is_by_analogy": true}, {"formula": "Mg", "share_of_atoms": 0.25}], "energy_above_that_mixture_meV_per_atom": 79}, "notes_on_the_results": {"notes": ["No moments survive from a start with parallel spins."]}, "run_times": {"relaxation_and_ground_state": ["The learned potential PET-MAD, first guess at the structure, which DFT may not use (8 atoms): 17 s on 4 vCPUs (Intel Xeon).", "r²SCAN single point, 4 runs (8 atoms): from 9 s (128 k-points, light settings) to 26 s (384 k-points) on 4 vCPUs (Intel Xeon), summing to 77 s.", "r²SCAN relaxation (8 atoms, 192 k-points, 5 steps): 22 s on 4 vCPUs (Intel Xeon).", "r²SCAN single point with band energies (8 atoms, 196 k-points, bands at 101 k-points): 6 s on 16 vCPUs (Intel Xeon).", "Together these used 9.3 vCPU-minutes."]}}